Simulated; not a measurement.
{"formula": "SrGa2GeO6", "space_group": "C2/c", "property": "Bader charges", "method": {"name": "r²SCAN, with Bader's analysis of the density", "program": "our DFT code", "known_error": "In our tests on over 100 crystals, our DFT code's and VASP's mean charges of an element differed by 0.01 e in the median, and by about 0.3 e at most, in perchlorates, where our DFT code's match a calculation with all the electrons."}, "notes": ["A Bader charge is not an oxidation state: in a salt it's usually smaller, and in an alloy it also counts how the atoms share the space.", "Our own script averages the atoms' charges, and gives any maximum of the density on a bond between two like atoms of a non-metal or metalloid to those atoms.", "The remaining notes are on the crystal's structure and ground state.", "The gap in r²SCAN is typically 20 to 30% too narrow, by our tests."], "values": {"mean_charges_e": {"Sr": 1.67, "Ga": 1.96, "Ge": 2.48, "O": -1.34}, "mean_basin_volumes_Å3": {"Sr": 16.8, "Ga": 9.6, "Ge": 7.9, "O": 16.3}}, "structure": {"cell": {"a": 11.063, "b": 9.209, "c": 6.373, "beta": 119.35}, "sites": [["Sr", "4e", 0, 0.1897, 0.25], ["Ga", "8f", 0.2007, 0.4432, 0.1574], ["Ge", "4e", 0, 0.8164, 0.25], ["O", "8f", 0.1065, 0.0767, 0.6799], ["O", "8f", 0.1064, 0.2736, 0.0155], ["O", "8f", 0.1655, 0.4298, 0.4138]], "relaxed_in": "r²SCAN", "starting_structure": "a calculated one from the Alexandria database"}, "ground_state": {"method": "r²SCAN", "program": "our DFT code", "energy_above_hull_meV_per_atom": 84, "magnetic_order": "none"}, "run_times": {"this_property": ["Our DFT code, r²SCAN single point with Bader charges (20 atoms, 147 k-points): 12 s on 16 vCPUs (AMD EPYC)."]}}